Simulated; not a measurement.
{"formula": "LiPd2Ge", "space_group": "Fm-3m", "property": "sound speeds, the Debye temperature, and rough estimates of the thermal conductivity", "method": {"name": "Christoffel's equation for sound, starting from the crystal as relaxed in PBE+D3", "program": "dft", "run_in": "PBE+D3", "by_quantity": ["Debye temperature, longitudinal speed of sound, transverse speed of sound: PBE+D3, from the elastic constants"], "in_general": "The elastic constants, from strained cells in the ground state's own method, give the speeds and the Debye temperature. Cahill's model gives the conductivity of a glass, and Slack's formula a rough one for the crystal, with no scattering calculated and the anharmonicity guessed from Poisson's ratio. In our test on 51 measured crystals, with r²SCAN's elastic constants, Slack's was typically off by a factor of 2.6, either way. The ground state's own program gives the stresses. Our own scripts fit the elastic constants to them, and apply the published formulas."}, "structure": {"cell": {"a": 5.983}, "sites": [["Li", "4a", 0, 0, 0], ["Pd", "8c", 0.25, 0.25, 0.25], ["Ge", "4b", 0.5, 0.5, 0.5]], "relaxed_in": "PBE+D3", "starting_structure": "a calculated one from the Materials Project"}, "values": {"longitudinal_sound_speed_of_a_polycrystal_in_km/s": 4.58, "shear_sound_speed_of_a_polycrystal_in_km/s": 2.0, "Debye_mean_of_the_sound_speeds_in_km/s": 2.12, "highest_sound_speed_in_any_direction_in_km/s": 5.21, "lowest_sound_speed_in_any_direction_in_km/s": 1.06, "acoustic_impedance_of_a_polycrystal_in_MRayl": 41.5, "Debye_temperature_from_the_elastic_constants_in_K": 266, "least_lattice_thermal_conductivity_at_300_K_by_Cahill's_model_in_W/(m_K)": 0.77, "lattice_thermal_conductivity_at_300_K_by_Slack's_formula_in_W/(m_K)": null}, "notes_on_the_results": {"notes": ["Sound, from the elastic constants by the DFT code's PBE+D3: in a polycrystal 4.58 km/s lengthwise and 2.00 in shear, from a bulk modulus of 142 GPa, a shear modulus of 36.3 GPa and a density of 9.07 g/cm³. Its acoustic impedance is 41.5 MRayl.", "The three waves' speeds in km/s are 4.14, 2.94 and 2.94 along a. Over all directions they range from 1.06 to 5.21.", "Debye temperature: 266 K, from a mean speed of 2.12 km/s, which is over the single crystal's directions and weights the slowest waves most.", "Cahill's model gives 0.77 W/(m K) at 300 K for the conductivity that its lattice would have as a glass, which is roughly the least that it could have.", "In PBE+D3 it is a metal, whose electrons carry and scatter heat, so Slack's estimate is left out."]}, "run_times": {"this_calculation": ["PBE+D3 relaxation in a fixed cell for the elastic constants, 2 runs (4 atoms, 18×18×18 k-mesh, 3 steps): 9 to 17 s each on 16 vCPUs."]}}